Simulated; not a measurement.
{"formula": "CoGaCrO4", "space_group": "P4_122", "property": "phonon spectrum", "method": {"name": "harmonic phonons by finite displacements in r²SCAN+U", "program": "The DFT code for the forces and phonopy 4.13 for the interpolation, with our own scripts for the force constants and sums", "known_error": "In our tests of r²SCAN on magnetic insulators, mostly with a U, the highest optical frequency at Γ, without any longitudinal shift, was typically 1% from the measured one and at worst 35% (17 crystals), and the entropy, which lacks the spins' part, up to 22% too low (4)."}, "notes": ["The force constants are from frozen waves at 6 distinct wavevectors, on a superlattice that is at least 11 Å across.", "The LO–TO splitting is from Born charges and ε∞ found by perturbation theory with PBEsol+U, on the crystal as relaxed in PBEsol+U, with a U of 3.32 eV on Co and 2.8 eV on Cr, so the longitudinal modes and the highest frequency are less sure than the rest.", "The sums over the modes are given whether or not the crystal survives to each temperature, and leave out anharmonicity, thermal expansion and the spins' part.", "The forces are those of its calculated ferrimagnetic order at 0 K.", "An instability between the calculated wavevectors could be missed, as could a weak one to a uniform strain.", "The Debye temperature is that of a Debye spectrum with the same mean frequency, and can lie far from the usual one, which rests on the sound waves.", "The dispersion's lines are in the reciprocal axes of the conventional cell, and run from Γ up to the wave that doubles the primitive cell. A point with * is interpolated, which is least sure for the lowest branches, and can make a real mode imaginary. At ζ = 0 the longitudinal modes have their shift for that direction.", "The remaining notes are on the crystal's structure and ground state.", "In our tests on oxides, the gap in r²SCAN with a U missed measured ones by 0.5 eV on average, and was about as often too wide as too narrow.", "r²SCAN+U can choose the wrong magnetic order, or give one to a crystal that really has none."], "structure": {"cell": {"a": 5.915, "c": 8.361}, "sites": [["Co", "4c", 0.2515, 0.2515, 0.375], ["Ga", "4a", 0, 0.2482, 0], ["Cr", "4b", 0.5, 0.2484, 0], ["O", "8d", 0.0223, 0.2488, 0.7625], ["O", "8d", 0.249, 0.4741, 0.9883]], "relaxed_in": "r²SCAN+U (U = 2.3 eV on Co and 1 eV on Cr)", "starting_structure": "a calculated one from the Open Quantum Materials Database"}, "values": {"has_imaginary_modes": false, "highest_frequency_cm-1": 693, "optical_frequencies_at_gamma_cm-1": [131, 134, 136, 137, 157, 157, 170, 182, 189, 189, 189, 195, 196, 196, 196, 201, 201, 221, 221, 239, 249, 249, 249, 259, 285, 287, 298, 330, 330, 337, 350, 350, 356, 371, 371, 371, 374, 400, 400, 405, 407, 417, 430, 433, 433, 434, 447, 447, 447, 460, 467, 469, 469, 481, 481, 489, 495, 498, 498, 514, 517, 541, 552, 555, 555, 557, 561, 568, 572, 572, 572, 578, 595, 595, 595, 638, 638, 668, 668, 668, 693], "frequencies_at_zone_boundary_cm-1": {"Z": [82, 82, 83, 83, 133, 133, 148, 148, 158, 158, 181, 181, 187, 187, 192, 192, 197, 197, 200, 200, 216, 216, 220, 220, 248, 248, 277, 277, 327, 327, 329, 329, 341, 341, 352, 352, 368, 368, 384, 384, 389, 389, 420, 420, 426, 426, 433, 433, 443, 443, 452, 452, 454, 454, 472, 472, 488, 488, 498, 498, 513, 513, 519, 519, 531, 531, 543, 543, 569, 569, 570, 570, 587, 587, 588, 588, 614, 614, 661, 661, 671, 671, 687, 687], "X": [90, 92, 112, 120, 139, 145, 155, 156, 159, 169, 179, 182, 183, 192, 192, 194, 199, 200, 209, 210, 216, 220, 230, 232, 264, 268, 275, 288, 301, 308, 318, 322, 332, 348, 351, 366, 369, 379, 380, 380, 396, 400, 403, 403, 416, 423, 427, 437, 439, 444, 444, 457, 462, 463, 472, 477, 483, 485, 486, 504, 509, 516, 520, 533, 536, 537, 549, 552, 555, 561, 573, 575, 579, 581, 582, 586, 621, 628, 654, 664, 667, 674, 683, 685], "R": [96, 96, 100, 100, 135, 135, 136, 136, 156, 156, 182, 182, 187, 187, 192, 192, 214, 214, 226, 226, 229, 229, 247, 247, 264, 264, 274, 274, 284, 284, 324, 324, 334, 334, 361, 361, 378, 378, 385, 385, 399, 399, 407, 407, 419, 419, 425, 425, 439, 439, 444, 444, 457, 457, 472, 472, 493, 493, 497, 497, 514, 514, 518, 518, 528, 528, 555, 555, 563, 563, 574, 574, 580, 580, 582, 582, 627, 627, 649, 649, 683, 683, 685, 685], "M": [126, 128, 133, 133, 136, 136, 145, 145, 182, 184, 185, 185, 191, 193, 196, 196, 202, 215, 215, 224, 243, 243, 251, 255, 258, 267, 267, 269, 282, 289, 289, 292, 336, 356, 356, 362, 374, 374, 384, 390, 399, 400, 400, 405, 406, 430, 430, 431, 441, 443, 443, 447, 457, 475, 475, 477, 480, 480, 490, 494, 540, 541, 547, 548, 548, 551, 551, 558, 562, 562, 563, 566, 570, 570, 570, 574, 633, 638, 638, 644, 661, 668, 668, 676], "A": [134, 134, 135, 135, 147, 147, 154, 154, 171, 171, 173, 173, 187, 187, 189, 189, 202, 202, 221, 221, 250, 250, 252, 252, 265, 265, 278, 278, 280, 280, 309, 309, 325, 325, 364, 364, 375, 375, 377, 377, 391, 391, 420, 420, 421, 421, 428, 428, 438, 438, 454, 454, 464, 464, 467, 467, 485, 485, 489, 489, 534, 534, 540, 540, 555, 555, 555, 555, 565, 565, 565, 565, 568, 568, 571, 571, 635, 635, 651, 651, 663, 663, 673, 673]}, "dispersion_cm-1": {"(ζ, 0, 0)": {"ζ = 0": [0, 0, 0, 131, 134, 136, 137, 157, 157, 170, 182, 189, 189, 190, 195, 196, 196, 196, 201, 203, 221, 223, 239, 249, 249, 249, 259, 285, 287, 298, 330, 337, 344, 350, 350, 357, 371, 371, 371, 374, 400, 403, 405, 407, 417, 430, 433, 434, 434, 447, 447, 460, 467, 469, 469, 475, 481, 489, 495, 497, 497, 514, 517, 522, 541, 552, 555, 557, 558, 561, 568, 572, 572, 578, 595, 595, 595, 636, 638, 664, 668, 668, 673, 693], "ζ = 1/4*": [45, 61, 103, 125, 135, 141, 147, 156, 160, 167, 176, 181, 186, 191, 192, 193, 196, 201, 205, 210, 211, 218, 236, 250, 258, 262, 274, 276, 294, 295, 330, 334, 336, 351, 353, 361, 368, 371, 375, 381, 398, 403, 403, 410, 410, 427, 432, 433, 436, 443, 447, 458, 467, 470, 471, 476, 479, 483, 490, 500, 502, 516, 519, 526, 537, 547, 549, 553, 563, 565, 568, 571, 574, 576, 592, 592, 607, 633, 652, 661, 667, 669, 676, 691], "ζ = 1/2": [90, 92, 112, 120, 139, 145, 155, 156, 159, 169, 179, 182, 183, 192, 192, 194, 199, 200, 209, 210, 216, 220, 230, 232, 264, 268, 275, 288, 301, 308, 318, 322, 332, 348, 351, 366, 369, 379, 380, 380, 396, 400, 403, 403, 416, 423, 427, 437, 439, 444, 444, 457, 462, 463, 472, 477, 483, 485, 486, 504, 509, 516, 520, 533, 536, 537, 549, 552, 555, 561, 573, 575, 579, 581, 582, 586, 621, 628, 654, 664, 667, 674, 683, 685]}, "(ζ, ζ, 0)": {"ζ = 0": [0, 0, 0, 131, 134, 136, 137, 157, 157, 170, 182, 189, 189, 190, 195, 196, 196, 196, 201, 203, 221, 223, 239, 249, 249, 249, 259, 285, 287, 298, 330, 337, 344, 350, 350, 357, 371, 371, 371, 374, 400, 403, 405, 407, 417, 430, 433, 434, 434, 447, 447, 460, 467, 469, 469, 475, 481, 489, 495, 497, 497, 514, 517, 522, 541, 552, 555, 557, 558, 561, 568, 572, 572, 578, 595, 595, 595, 636, 638, 664, 668, 668, 673, 693], "ζ = 1/4*": [82, 83, 135, 135, 140, 140, 142, 153, 164, 170, 178, 181, 182, 184, 193, 195, 199, 203, 206, 210, 214, 217, 248, 255, 263, 265, 268, 276, 285, 293, 321, 325, 342, 354, 357, 362, 363, 375, 381, 387, 400, 400, 402, 407, 409, 429, 429, 433, 436, 439, 448, 454, 465, 471, 472, 474, 479, 482, 490, 508, 511, 512, 524, 534, 538, 550, 554, 555, 564, 564, 565, 569, 570, 575, 588, 590, 615, 642, 644, 659, 664, 668, 672, 688], "ζ = 1/2": [126, 128, 133, 133, 136, 136, 145, 145, 182, 184, 185, 185, 191, 193, 196, 196, 202, 215, 215, 224, 243, 243, 251, 255, 258, 267, 267, 269, 282, 289, 289, 292, 336, 356, 356, 362, 374, 374, 384, 390, 399, 400, 400, 405, 406, 430, 430, 431, 441, 443, 443, 447, 457, 475, 475, 477, 480, 480, 490, 494, 540, 541, 547, 548, 548, 551, 551, 558, 562, 562, 563, 566, 570, 570, 570, 574, 633, 638, 638, 644, 661, 668, 668, 676]}, "(0, 0, ζ)": {"ζ = 0": [0, 0, 0, 131, 134, 137, 137, 157, 157, 170, 182, 189, 189, 189, 196, 196, 196, 197, 201, 201, 221, 221, 239, 249, 249, 249, 267, 285, 287, 298, 330, 330, 338, 350, 350, 358, 371, 371, 371, 374, 400, 400, 405, 417, 424, 430, 433, 433, 434, 447, 447, 452, 460, 469, 469, 481, 481, 489, 495, 497, 497, 514, 517, 528, 545, 552, 555, 555, 557, 561, 568, 572, 572, 572, 595, 595, 595, 638, 638, 667, 668, 668, 668, 693], "ζ = 1/4*": [43, 43, 69, 113, 115, 142, 149, 153, 158, 174, 184, 186, 188, 191, 192, 192, 196, 196, 199, 201, 207, 217, 234, 237, 238, 258, 272, 274, 310, 314, 326, 336, 337, 343, 356, 361, 363, 371, 377, 378, 391, 400, 410, 421, 426, 426, 428, 439, 439, 444, 450, 452, 456, 458, 474, 482, 482, 487, 493, 499, 507, 509, 521, 530, 533, 536, 544, 553, 566, 567, 571, 572, 576, 578, 593, 593, 601, 626, 657, 660, 666, 670, 679, 692], "ζ = 1/2": [82, 82, 83, 83, 133, 133, 148, 148, 158, 158, 181, 181, 187, 187, 192, 192, 197, 197, 200, 200, 216, 216, 220, 220, 248, 248, 277, 277, 327, 327, 329, 329, 341, 341, 352, 352, 368, 368, 384, 384, 389, 389, 420, 420, 426, 426, 433, 433, 443, 443, 452, 452, 454, 454, 472, 472, 488, 488, 498, 498, 513, 513, 519, 519, 531, 531, 543, 543, 569, 569, 570, 570, 587, 587, 588, 588, 614, 614, 661, 661, 671, 671, 687, 687]}}, "density_of_states": {"bin_width_cm-1": 40, "percent_of_modes": [0, 1, 3, 7, 10, 7, 6, 4, 5, 8, 9, 8, 7, 8, 9, 2, 6, 2]}, "mean_frequency_cm-1": 386, "mean_frequency_by_element_cm-1": {"Co": 214, "Ga": 236, "Cr": 328, "O": 482}, "debye_temperature_of_the_mean_frequency_K": 741, "widest_gap_cm-1": 0, "zero_point_energy_meV_per_atom": 71.9, "vibrational_free_energy_meV_per_atom": {"50 K": 72, "100 K": 71, "200 K": 65, "298 K": 51, "600 K": -24, "1000 K": -179}, "vibrational_entropy_J_per_K_mol_atoms": {"50 K": 0.5, "100 K": 2.9, "200 K": 9.6, "298 K": 16.1, "600 K": 30.9, "1000 K": 43.0}, "isochoric_heat_capacity_J_per_K_mol_atoms": {"50 K": 1.5, "100 K": 5.9, "200 K": 13.9, "298 K": 18.5, "600 K": 23.0, "1000 K": 24.2}, "isochoric_specific_heat_at_298_K_J_per_g_K": 0.528, "mean_on_site_force_constant_N_per_m": {"Co": 190, "Ga": 278, "Cr": 387, "O": 234}, "rms_displacement_along_one_axis_at_298_K_Å": {"Co": 0.067, "Ga": 0.061, "Cr": 0.056, "O": 0.067}, "rms_displacement_along_one_axis_at_0_K_Å": {"Co": 0.039, "Ga": 0.035, "Cr": 0.035, "O": 0.05}, "rms_displacement_by_axis_at_298_K_Å": {"Co": {"c": 0.067, "perpendicular to c": 0.067}, "Ga": {"c": 0.062, "perpendicular to c": 0.061}, "Cr": {"c": 0.056, "perpendicular to c": 0.056}, "O": {"c": 0.067, "perpendicular to c": 0.067}}}, "ground_state": {"method": "r²SCAN+U", "program": "dft", "energy_above_hull_meV_per_atom": 2, "magnetic_order": "ferrimagnetic"}, "notes_on_the_results": {"notes": ["The optical frequencies at Γ are without the shift of the longitudinal modes, which takes none above the highest.", "The zone's boundary is listed only where a wave doubles the cell. The softest mode there has 31% of its kinetic energy on Ga, 28% on Co, 23% on O and 19% on Cr, and moves the atoms mostly perpendicular to c.", "The spectrum has no gap wider than 6 cm⁻¹."]}, "run_times": {"this_property": ["r²SCAN+U single point (28 atoms, 64 k-points, spin-polarised): 51 s on 4 vCPUs (AMD EPYC).", "r²SCAN+U single point, 100 runs (spin-polarised): from 32 s (28 atoms, 64 k-points) to 2.9 min (56 atoms, 32 k-points) on 16 vCPUs, summing to 2.1 h.", "PBEsol+U single point, 3 runs (28 atoms, spin-polarised): from 18 s (36 k-points) to 60 s (150 k-points) on 4 vCPUs (AMD EPYC), summing to 1.8 min.", "PBEsol+U search for the lowest filling of the orbitals (28 atoms, 8 k-points, spin-polarised, light settings): 40 s on 4 vCPUs (AMD EPYC).", "PBEsol+U relaxation (28 atoms, 36 k-points, spin-polarised, 5 steps): 18 s on 16 vCPUs (AMD EPYC).", "PBEsol+U single point with band energies, 3 runs (28 atoms, 150 k-points, spin-polarised): from 31 s (bands at 47 k-points) to 38 s (bands at 66 k-points) on 16 vCPUs (AMD EPYC), summing to 1.7 min.", "PBEsol+U DFPT permittivity and Born charges with their ground state (28 atoms, 64 k-points, further k-points of its own for the field's response, spin-polarised): 47 s on 16 vCPUs (AMD EPYC).", "phonopy, phonon spectrum and thermal properties from given force constants (28 atoms): 7 s on 4 vCPUs (Intel Xeon).", "phonopy, phonon density of states from given force constants (28 atoms): 2 s on 4 vCPUs (Intel Xeon).", "phonopy, phonon dispersion from given force constants (28 atoms): 2 s on 4 vCPUs (Intel Xeon).", "Together these used 34 vCPU-hours."]}}